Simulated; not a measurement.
{"formula": "ScRhPtCu", "space_group": "F-43m", "property": "optical response and colour of a metal", "method": {"name": "r²SCAN", "program": "dft", "known_error": "In our tests on 21 metals, its reflectance near 633 nm missed the measured one by 4 percentage points in the median, but by 19 to 28 in copper, TiN and AuAl₂, and in an earlier test by 38 in VN."}, "notes": ["The spectrum is that of independent particles, without local fields or spin–orbit coupling. The free electrons' damping isn't calculated, but taken as 0.1 eV. The transitions between bands are smeared by 0.1 eV, and their lifetimes, which would smooth peaks and dips, are left out.", "A reflectance is a flat surface's at normal incidence, and the colour is that of its mirror reflection in daylight. They and ε are means over polarisations. The film is free-standing and has that mean ε, and the sunlight is AM1.5G. The sphere is far smaller than the wavelength, and a value for a range is a mean over photon energy. The dip is the lowest clear local minimum from 390 to 750 nm, and its place is only rough.", "r²SCAN puts the filled d bands of Cu too high, so any transitions from them begin too low, in a true metal by some tenths of an eV.", "The lowest plasmon is taken as the first energy at which ε₁ rises through zero with an ε₂ under 2, or under 5 if that zero is sharp. The strongest peak of energy loss can lie far higher. Over 8 eV ε₁ often grazes zero, so the plasmon can be many eV wide, and another zero could have counted. Its energy hasn't been tested against measurement."], "caution": "The crystal's structure or ground state is in some doubt; see the notes after the results.", "values": {"unscreened_plasma_energy_of_free_electrons_eV": 4.78, "lowest_plasmon_eV": 12.07, "interband_onset_eV": 0.35, "reflectance_percent": {"450 nm": 48, "550 nm": 61, "633 nm": 62, "650 nm": 61}, "permittivity_at_633_nm": {"ε1": -5.0, "ε2": 27}, "dip_in_reflectance": {"wavelength_nm": 410, "reflectance_percent": 44}, "interband_ε2": {"0.5 eV": 8.7, "0.75 eV": 41, "1 eV": 52, "1.25 eV": 37, "1.5 eV": 30, "2 eV": 26, "3 eV": 13, "5 eV": 10}, "plasmonic_quality_−ε1/ε2_at_633_nm": 0.18, "colour_CIELAB": {"L*": 82, "a*": -1, "b*": 11, "C*": 11}, "sunlight_absorbed_by_an_opaque_piece_percent": 40, "daylight_through_a_10_nm_film_percent": 22, "absorption_of_a_small_sphere_in_water_um2_per_um3": {"400 to 700 nm": 16, "700 to 1350 nm": 4.1}, "mean_interband_ε2_from_800_to_2500_nm": 37}, "structure": {"cell": {"a": 6.201}, "sites": [["Sc", "4a", 0, 0, 0], ["Rh", "4c", 0.25, 0.25, 0.25], ["Pt", "4d", 0.75, 0.75, 0.75], ["Cu", "4b", 0.5, 0.5, 0.5]], "relaxed_in": "r²SCAN", "starting_structure": "a calculated one from the Alexandria database"}, "ground_state": {"method": "r²SCAN", "program": "dft", "energy_above_hull_meV_per_atom": 92, "magnetic_order": "none"}, "notes_on_the_results": {"notes": ["The mean ε₁ first rises through zero at 0.59 eV, but with an ε₂ of 30 that is too damped to count as a plasmon. The lowest zero that is sharp, or has little loss, is the plasmon at 12.07 eV.", "Up to 8 eV, the mean ε₂ of the transitions between bands has local peaks of 52 at 1.0 eV, 16 at 3.3 eV and 18 at 4.3 eV. It first reaches 1 at 0.35 eV. A clear window, in which it stays under 1 just above the plasmon, is looked for only where the plasmon lies under 5 eV.", "Between 0.5 and 5 eV, a small sphere of it in water absorbs with its most prominent peak at 3.91 eV, where its cross-section for each volume is 39 μm² per μm³ and ε is −0.47 + 9.7i. By 5 eV that cross-section has risen further, to 52. The sphere's plasmon needs ε₁ near −3.5 and a small ε₂.", "The remaining notes are on the crystal's structure and ground state.", "The crystal lies 92 meV per atom above another structure of this formula, one from Alexandria in space group Pmmm."]}, "run_times": {"this_property": ["r²SCAN single point with independent-particle optics (4 atoms, 1,024 k-points, 67 bands, k·p interpolation between the k-points): 42 s on 4 vCPUs (Intel Xeon)."]}}